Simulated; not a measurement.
{"formula": "SnGe2S6", "space_group": "C2/c", "property": "band gap", "method": {"name": "HSE06, without phonons or spin–orbit coupling, but for the values that name the coupling", "program": "dft", "known_error": "In our tests on 150 semiconductors to which it gave 1 to 4 eV, HSE06 missed the measured gap by 0.3 eV on average, and was up to about 1 eV too narrow in ionic ones."}, "notes": ["HSE06's band edges were sought on its k-mesh, at points where the ground state's bands lie at or near their edges, and where its own levels pointed to a narrower gap. So a place that symmetry doesn't fix is usually taken from those bands, and is only rough.", "The change that spin–orbit coupling makes to the gap is from HSE06 made self-consistent with it.", "Coordinates of k are in the reciprocal axes of the conventional cell."], "values": {"band_gap_eV": 2.81, "gap_type": "indirect", "valence_top_at": "near k = (0.6, 0.02, −0.29)", "conduction_bottom_at": "Γ", "least_direct_gap_eV": 2.87, "least_direct_gap_at": "Γ", "band_gap_with_spin_orbit_eV": 2.81, "least_direct_gap_with_spin_orbit_eV": 2.86}, "structure": {"cell": {"a": 12.856, "b": 12.765, "c": 5.925, "beta": 115.66}, "sites": [["Sn", "4e", 0, 0.1976, 0.25], ["Ge", "8f", 0.2077, 0.4192, 0.3246], ["S", "8f", 0.1086, 0.0833, 0.6035], ["S", "8f", 0.1258, 0.2783, 0.0956], ["S", "8f", 0.1459, 0.4288, 0.6191]], "relaxed_in": "r²SCAN+rVV10", "starting_structure": "a calculated one from the Alexandria database"}, "ground_state": {"method": "r²SCAN+rVV10", "program": "dft", "energy_above_hull_meV_per_atom": 66, "band_gap_eV": 2.13, "band_gap_with_spin_orbit_eV": 2.13, "magnetic_order": "none"}, "run_times": {"this_property": ["HSE06 single point with band energies, 2 runs (18 atoms, bands at 1 k-point): 13 s (12 k-points) and 18 s (24 k-points) on 16 vCPUs (AMD EPYC).", "HSE06+SOC single point with band energies (18 atoms, 12 k-points, bands at 1 k-point): 53 s on 32 vCPUs (AMD EPYC).", "Together these used 37 vCPU-minutes."]}}